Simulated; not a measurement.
{"material": "amorphous Si₉₂Al₈ oxynitride with 30% N", "family": "silicate glasses and oxynitrides", "design": {"base": "Si", "second": "Al", "second_percent": 8, "third": null, "third_percent": 0, "fourth": null, "fourth_percent": 0, "nitrogen": 30}, "nominal_atomic_percent": {"Al": 2.96, "N": 18.91, "O": 44.12, "Si": 34.02}, "method": "One cell of this glass, which learned potentials quenched from the melt and DFT then relaxed. One cell's values scatter about the glass's. Springs kept the hot anions from pairing. So fast a quench leaves more disorder than a real glass has, and the composition may really crystallise or unmix. VASP then calculated the cells in r²SCAN+rVV10 at one k-point, without spin. A cell counts as relaxed if no force is over 0.15 eV/Å. A learned potential proposes how the ions follow a strain or a field, and directions in which it slides are pinned. That can leave one cell's modulus a fifth too high. The moduli are Voigt's averages, an upper bound. Neighbours are counted within 1.32 times the cation's usual distance to its three nearest anions, and their means are over the cations. The mean bond length averages each kind of bond's median. The formation energy is from the elements' crystals and molecules, whose runs had their own cutoff and k-meshes, with no correction. The electrons' responses are plain r²SCAN's. The spectrum is of independent electrons on a finer mesh, with the empty bands raised by HSE06's shift. Tauc's line is fitted where α is 30,000 to 200,000 per cm, and no gap is given where it ends well below the cells' lowest transitions. The index is at 633 nm, from ε∞ in a finite field, with that spectrum's dispersion.", "check_against_measurements": {"summary": "Against measurements on dense films and bulk glasses of oxides and oxynitrides, this method's mean error, and its root-mean-square error in a change, were: density 1% low and 5% (45 cases); Young's modulus 18% low and 21% (29 cases); index 1% high and 3% (34 cases); dielectric constant κ 3% low and 37% (76 cases); Tauc gap 13% low and 23% (31 cases, and 1 with no value). Over amorphous materials of all sorts, they were 1% high and 2% for 50 bond lengths, and 1% high and 13% for 53 coordination numbers. No formation energy or thermal conductivity was compared.", "properties": {"density": {"bar": "met", "least_change_taken_as_resolved": "12%"}, "Young's modulus": {"bar": "missed, with an error in a change of 21% (23% among films), against a bar of 11% and 64% for predicting no change", "least_change_taken_as_resolved": "26%"}, "refractive index": {"bar": "missed, with an error in a change of 4.1% among films, against a bar of 3.5% and 19% for predicting no change", "least_change_taken_as_resolved": "7%"}, "dielectric constant κ": {"bar": "missed, with an error in a change of 37% (45% among films), against a bar of 15% and 90% for predicting no change", "least_change_taken_as_resolved": "57%"}, "Tauc gap": {"bar": "missed, with an error in a change of 23%, against a bar of 9% and 39% for predicting no change", "least_change_taken_as_resolved": "26%"}, "mean bond length": {"bar": "missed, with an error in a change of 2.7% among films, against a bar of 2% and 22% for predicting no change", "least_change_taken_as_resolved": "4%"}, "mean coordination number": {"bar": "missed, with an error in a change of 13% (15% among films), against a bar of 10% and 69% for predicting no change", "least_change_taken_as_resolved": "17%"}}}, "atoms_in_the_cell": {"Al": 3, "N": 19, "O": 44, "Si": 34}, "density_g_per_cm3": 2.637, "youngs_modulus_gpa": 139.272, "mean_coordination": 4.0, "mean_bond_length_angstrom": 1.683, "formation_energy_ev_per_atom": -2.302, "static_dielectric_constant": 5.72, "refractive_index": 1.67, "tauc_gap_ev": 5.811, "bulk_modulus_gpa": 94.169, "shear_modulus_gpa": 55.553, "electronic_dielectric_constant": 2.741, "hse06_gap_between_levels_at_gamma_ev": 3.943, "failures": [], "structure_from_the_learned_potential": {"cubic_cell_side_angstrom": 10.826, "positions_angstrom": {"Al": [[10.223, 1.192, 5.811], [9.1, 9.461, 6.591], [10.262, 8.247, 10.439]], "N": [[4.105, 1.729, 0.831], [0.222, 6.54, 0.202], [9.213, 0.361, 7.292], [6.654, 3.149, 0.929], [1.291, 8.863, 0.438], [7.009, 5.001, 9.78], [8.32, 0.298, 9.633], [7.821, 8.389, 5.742], [6.483, 1.315, 3.328], [1.337, 0.81, 5.443], [9.029, 9.1, 0.756], [7.831, 9.508, 3.303], [10.817, 9.757, 9.344], [2.152, 10.768, 2.436], [10.761, 9.085, 2.969], [2.247, 7.609, 2.222], [6.053, 4.063, 7.265], [1.942, 2.76, 7.488], [0.825, 6.86, 4.478]], "O": [[8.958, 7.136, 2.774], [8.525, 2.98, 2.829], [6.411, 9.798, 0.245], [10.779, 1.634, 9.051], [5.291, 6.677, 6.356], [9.488, 6.186, 5.936], [3.562, 4.785, 6.522], [3.472, 0.397, 7.32], [5.188, 2.44, 5.419], [5.356, 8.984, 4.91], [5.148, 9.465, 8.793], [4.505, 4.613, 0.305], [2.638, 9.592, 9.094], [7.962, 2.746, 8.651], [2.035, 9.264, 4.48], [7.197, 5.773, 1.434], [2.484, 5.102, 3.011], [9.219, 4.373, 0.361], [10.548, 9.325, 5.666], [7.652, 5.135, 3.965], [3.827, 0.646, 4.313], [9.116, 0.817, 4.449], [1.933, 2.555, 2.205], [10.147, 4.338, 4.357], [9.267, 8.154, 7.735], [7.538, 6.188, 7.532], [10.281, 2.718, 6.726], [6.687, 1.319, 7.076], [1.757, 0.685, 10.8], [3.53, 7.015, 4.574], [2.738, 6.371, 10.496], [7.112, 7.866, 9.485], [5.416, 2.789, 9.503], [0.023, 4.279, 9.076], [4.573, 5.801, 8.715], [2.276, 3.293, 4.803], [8.136, 0.727, 1.634], [4.974, 7.453, 10.735], [7.855, 3.075, 5.421], [3.595, 8.64, 6.788], [4.303, 3.077, 3.197], [6.438, 7.278, 3.473], [0.967, 4.991, 6.345], [9.217, 6.45, 9.57]], "Si": [[7.871, 1.176, 8.174], [6.594, 3.659, 8.819], [8.598, 3.862, 4.202], [2.319, 6.619, 3.588], [7.94, 0.329, 3.463], [7.568, 6.315, 2.887], [9.931, 0.235, 8.917], [1.728, 7.157, 0.631], [7.955, 10.344, 0.305], [10.216, 5.291, 10.241], [2.218, 3.988, 6.267], [2.728, 3.522, 3.239], [9.179, 8.718, 2.42], [2.316, 0.033, 4.151], [5.83, 8.657, 10.052], [6.855, 8.555, 4.394], [4.977, 2.986, 0.258], [6.493, 2.768, 6.263], [4.906, 5.344, 7.195], [2.282, 1.284, 6.732], [4.945, 1.79, 3.968], [1.465, 9.204, 2.114], [1.478, 10.073, 10.1], [7.66, 6.413, 9.111], [0.512, 8.574, 4.521], [7.589, 4.534, 0.484], [7.315, 2.185, 2.078], [4.291, 6.003, 10.304], [8.49, 7.175, 6.695], [0.245, 2.95, 8.119], [3.764, 9.711, 7.979], [10.776, 5.597, 5.23], [2.589, 1.268, 1.301], [4.418, 7.842, 5.625]]}}, "structure_relaxed_by_dft": {"cubic_cell_side_angstrom": 10.81, "positions_angstrom": {"Al": [[10.211, 1.209, 5.787], [9.1, 9.441, 6.586], [10.224, 8.183, 10.389]], "N": [[4.067, 1.741, 0.822], [0.236, 6.515, 0.22], [9.199, 0.36, 7.268], [6.63, 3.132, 0.915], [1.307, 8.845, 0.433], [7.01, 4.994, 9.771], [8.303, 0.282, 9.607], [7.803, 8.39, 5.741], [6.468, 1.304, 3.311], [1.328, 0.814, 5.441], [9.026, 9.079, 0.752], [7.817, 9.489, 3.29], [10.787, 9.713, 9.324], [2.139, 10.755, 2.44], [10.753, 9.064, 2.969], [2.26, 7.601, 2.218], [6.05, 4.061, 7.249], [1.937, 2.765, 7.473], [0.834, 6.839, 4.46]], "O": [[8.939, 7.122, 2.791], [8.506, 2.99, 2.809], [6.404, 9.796, 0.263], [10.779, 1.61, 9.016], [5.308, 6.676, 6.329], [9.46, 6.186, 5.905], [3.553, 4.81, 6.534], [3.488, 0.397, 7.29], [5.17, 2.439, 5.406], [5.342, 8.987, 4.904], [5.144, 9.457, 8.785], [4.498, 4.617, 0.301], [2.624, 9.604, 9.071], [7.954, 2.736, 8.641], [2.046, 9.243, 4.481], [7.187, 5.755, 1.446], [2.482, 5.094, 2.986], [9.205, 4.354, 0.371], [10.545, 9.286, 5.672], [7.631, 5.124, 3.982], [3.814, 0.646, 4.309], [9.119, 0.818, 4.423], [1.91, 2.55, 2.216], [10.137, 4.327, 4.347], [9.256, 8.131, 7.731], [7.536, 6.171, 7.532], [10.252, 2.724, 6.719], [6.664, 1.309, 7.071], [1.71, 0.676, 10.802], [3.534, 6.996, 4.567], [2.739, 6.379, 10.46], [7.103, 7.868, 9.474], [5.399, 2.788, 9.477], [0.018, 4.271, 9.068], [4.607, 5.83, 8.703], [2.292, 3.309, 4.807], [8.132, 0.724, 1.624], [4.977, 7.452, 10.746], [7.844, 3.043, 5.405], [3.59, 8.613, 6.793], [4.302, 3.08, 3.181], [6.412, 7.271, 3.468], [0.956, 4.998, 6.349], [9.204, 6.466, 9.604]], "Si": [[7.861, 1.167, 8.158], [6.589, 3.656, 8.803], [8.585, 3.85, 4.197], [2.325, 6.608, 3.576], [7.931, 0.323, 3.455], [7.546, 6.301, 2.901], [9.92, 0.217, 8.892], [1.734, 7.148, 0.633], [7.959, 10.326, 0.302], [10.211, 5.275, 10.249], [2.215, 4.005, 6.273], [2.726, 3.517, 3.235], [9.175, 8.699, 2.416], [2.302, 0.031, 4.155], [5.824, 8.657, 10.049], [6.84, 8.548, 4.39], [4.951, 2.985, 0.244], [6.476, 2.758, 6.251], [4.919, 5.35, 7.182], [2.294, 1.293, 6.718], [4.934, 1.785, 3.955], [1.465, 9.187, 2.108], [1.455, 10.053, 10.079], [7.652, 6.411, 9.109], [0.523, 8.551, 4.519], [7.573, 4.518, 0.492], [7.298, 2.181, 2.067], [4.292, 6.008, 10.287], [8.468, 7.166, 6.681], [0.251, 2.946, 8.106], [3.761, 9.705, 7.967], [10.758, 5.592, 5.22], [2.559, 1.264, 1.301], [4.412, 7.835, 5.616]]}}, "run_times": ["melt and quench on the learned potential PET-MAD-S 1.6 (with VASP's single points, to correct its pressure), 6 runs (100 to 103 atoms): 2,829 to 7,179 s each on 4 vCPUs (AMD EPYC, Intel Xeon).", "r²SCAN+rVV10 relaxation in VASP, 6 runs (100 to 103 atoms): 236 to 569 s each on 16 vCPUs (AMD EPYC, Intel Xeon).", "r²SCAN response to a field in VASP, 4 runs (100 atoms): 515 to 3,355 s each on 16 vCPUs (AMD EPYC, Intel Xeon).", "r²SCAN+rVV10 force constants in VASP, 4 runs (100 atoms): 388 to 927 s each on 16 vCPUs (AMD EPYC, Intel Xeon).", "r²SCAN+rVV10 elastic constants in VASP, 5 runs (100 to 103 atoms): 511 to 1,778 s each on 16 vCPUs (AMD EPYC, Intel Xeon).", "HSE06 levels in VASP, 4 runs (100 atoms): 108 to 155 s each on 16 vCPUs (AMD EPYC).", "r²SCAN optical spectrum in VASP, 4 runs (100 atoms): 356 to 507 s each on 16 vCPUs (AMD EPYC, Intel Xeon).", "r²SCAN response to a field in VASP (again, by damped steps, as the Born charges had missed their sum rule), 2 runs (100 atoms): 997 to 1,812 s each on 16 vCPUs (AMD EPYC, Intel Xeon).", "r²SCAN+rVV10 elastic constants in VASP, with no result: 1,084 s on 16 vCPUs (AMD EPYC)."]}